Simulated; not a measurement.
{"formula": "La2Y2CSb2", "space_group": "I4/mmm", "property": "relaxed structure and formation energy", "method": {"name": "r²SCAN+rVV10", "program": "dft", "known_error": "On compounds with a large volume per atom in our tests, it missed measured formation enthalpies by 0.06 eV per atom and volumes by 1.7% on average. Its competing phases and elements may have used one too. Put on one zero, their energies agreed within 0.13 meV per atom in nine of ten, but about one magnetic run in fifty ended in another state."}, "notes": ["A learned potential took the relaxation's first steps, and DFT finished it. No distortion of lower symmetry was looked for, except any that an order of spins or orbitals brings, so the crystal may be unstable against one.", "The values with spin–orbit coupling rest on a further run, with no atom moved and the spins started along c. All the others leave it out.", "The hull is built from a list of measured and predicted phases of these elements, in the same method. Most of those were relaxed by a learned potential and then loosely by DFT, which in a few left the potential's cell as it was.", "In our tests the cohesive energies of 22 transition metals missed by 0.4 eV per atom on average, and a compound carries its elements' errors in proportion.", "The states at the Fermi level are averaged over about 0.1 eV.", "Our list of phases has no other structure of this formula, so none was compared."], "caution": "Some of these results are doubtful; see the notes after them.", "structure": {"cell": {"a": 4.819, "c": 16.535}, "sites": [["La", "4e", 0, 0, 0.1634], ["Y", "4c", 0, 0.5, 0], ["C", "2a", 0, 0, 0], ["Sb", "4e", 0, 0, 0.3661]], "relaxed_in": "r²SCAN+rVV10", "before_relaxation": {"source": "a calculated one from the Alexandria database", "space_group": "I4/mmm", "cell": {"a": 4.841, "c": 16.615}, "sites": [["La", "4e", 0, 0, 0.1627], ["Y", "4c", 0, 0.5, 0], ["C", "2a", 0, 0, 0], ["Sb", "4e", 0, 0, 0.3656]]}}, "values": {"formation_energy_eV_per_atom": -1.092, "energy_above_hull_meV_per_atom": 0, "cohesive_energy_eV_per_atom": 5.44, "band_gap_eV": 0.0, "states_at_fermi_level_per_eV_per_atom": 0.82, "unenhanced_sommerfeld_coefficient_mJ_per_K2_per_mol_of_atoms": 1.94, "density_g_per_cm3": 6.15, "volume_Å3_per_atom": 27.43, "magnetic_order": "ferromagnetic", "kind_of_order_is_decided_in_this_method": false, "net_moment_μB_per_formula_unit": 0.78, "formation_energy_with_spin_orbit_eV_per_atom": -1.093, "band_gap_with_spin_orbit_eV": 0.0, "states_at_fermi_level_with_spin_orbit_per_eV_per_atom": 0.82, "dimensions_of_bonding": 3, "is_polar": false, "nearest_neighbours_Å": {"Y–C": 2.41, "La–C": 2.7, "Y–Sb": 3.27}, "neighbours": {"La": "1 C at 2.70 Å, 5 Sb (1 at 3.35 and 4 at 3.44 Å) and 4 Y at 3.62 Å", "Y": "2 C at 2.41 Å (180° apart), 4 Sb at 3.27 Å, 4 Y at 3.41 Å and 4 La at 3.62 Å", "C": "4 Y at 2.41 Å and 2 La at 2.70 Å [CY₄La₂ octahedron]", "Sb": "4 Y at 3.27 Å and 5 La (1 at 3.35 and 4 at 3.44 Å)"}, "lowest_mixture_of_other_formulas": [{"formula": "LaSb", "space_group": "Fm-3m", "share_of_atoms": 0.571, "formation_energy_eV_per_atom": -1.52, "structure_is_from": "the Materials Project"}, {"formula": "Y2C", "space_group": "R-3m", "share_of_atoms": 0.429, "formation_energy_eV_per_atom": -0.428, "structure_is_from": "the Materials Project"}], "energy_above_that_mixture_meV_per_atom": -41}, "notes_on_the_results": {"notes": ["The formation energy is relative to double hcp La, hcp Y (ferromagnetic in r²SCAN+rVV10, unlike the real metal; the moments lower that metal by about 40 meV per Y atom), graphite and rhombohedral Sb.", "The relaxed crystal is itself among the listed phases, one from Alexandria.", "The magnetic order is undecided, since the lowest states are too close to rank with confidence. DFT often gives a metal weak moments that the real one lacks, so this one's may not be real."]}, "run_times": {"relaxation_and_ground_state": ["The learned potential PET-MAD, first guess at the structure, which DFT may not use (7 atoms): 12 s on 4 vCPUs (Intel Xeon).", "r²SCAN+rVV10 single point, 7 runs (7 atoms): from 8 s (75 k-points, spin-polarised) to 20 s (200 k-points, spin-polarised, light settings) on 4 vCPUs (AMD EPYC), summing to 1.7 min.", "r²SCAN+rVV10 single point, 5 runs (spin-polarised): from 11 s (14 atoms, 100 k-points, light settings) to 43 s (14 atoms, 128 k-points, light settings) on 16 vCPUs (AMD EPYC), summing to 1.7 min.", "r²SCAN+rVV10 relaxation (7 atoms, 243 k-points, spin-polarised, 5 steps): 17 s on 16 vCPUs (AMD EPYC).", "r²SCAN+rVV10 single point with band energies (7 atoms, 512 k-points, bands at 127 k-points, spin-polarised): 18 s on 16 vCPUs (AMD EPYC).", "r²SCAN+rVV10 single point with density of states (7 atoms, 147 k-points, 1,176-point k-mesh for the density of states, spin-polarised): 12 s on 16 vCPUs (AMD EPYC).", "r²SCAN+rVV10+SOC single point with density of states (7 atoms, 147 k-points, 1,176-point k-mesh for the density of states): 85 s on 16 vCPUs (AMD EPYC).", "Together these used 70 vCPU-minutes."]}}